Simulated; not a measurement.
{"material": "amorphous Ni₆₈Si₂₇Ta₅", "nominal_atomic_percent": {"Ni": 68.0, "Si": 27.0, "Ta": 5.0}, "how_its_cells_were_made": "The learned potential PET-MAD-S 1.6 cooled 6 melts of about 100 atoms (starting temperature 1700 to 2000 K) at 18 to 180 K/ps, with its pressure corrected to DFT's, to 45% of their starting temperature, and then to 300 K in a few ps. VASP, in r²SCAN at one k-point, without spin, then relaxed each glass's atoms and volume at 0 K. So fast a quench leaves more disorder than a real glass has, and the composition may really crystallise or unmix.", "cell": "Number 3 of 6. One cell's values scatter about the glass's.", "atoms_in_the_cell": {"Ni": 67, "Si": 27, "Ta": 4}, "structure": {"method": "A learned potential's quench, relaxed in r²SCAN by VASP.", "cubic_cell_side_angstrom": 10.296, "positions_angstrom": {"Ni": [[7.72, 7.21, 9.97], [4.69, 8.53, 7.62], [3.31, 5.59, 4.58], [0.99, 2.61, 10.1], [7.45, 2.46, 2.72], [0.29, 10.26, 7.81], [7.29, 5.65, 6.34], [1.85, 1.2, 6.58], [8.38, 6.4, 3.71], [9.75, 1.68, 3.54], [2.17, 3.3, 8.14], [0.24, 4.53, 0.97], [4.9, 4.66, 2.5], [7.74, 0.64, 4.66], [8.67, 3.77, 7.4], [1.0, 8.95, 5.65], [2.5, 3.55, 5.76], [4.16, 4.29, 9.18], [5.07, 2.08, 9.43], [7.02, 8.07, 7.87], [5.42, 10.08, 4.98], [0.87, 7.52, 7.68], [8.84, 9.19, 6.49], [0.35, 4.95, 8.24], [8.75, 3.49, 9.83], [1.1, 9.05, 9.83], [6.8, 9.1, 0.95], [5.09, 2.33, 1.75], [7.0, 8.03, 5.38], [0.39, 8.32, 2.03], [2.28, 5.21, 2.28], [2.07, 4.98, 9.99], [9.75, 5.11, 5.69], [5.93, 6.02, 4.25], [7.19, 1.4, 0.53], [9.19, 8.9, 3.89], [9.13, 9.28, 0.47], [0.9, 6.74, 4.45], [1.32, 2.78, 2.29], [3.84, 5.15, 7.0], [9.37, 4.07, 3.22], [9.25, 1.06, 9.51], [3.46, 3.14, 3.48], [6.34, 6.69, 1.83], [4.58, 7.97, 4.5], [8.38, 5.39, 1.23], [4.05, 0.56, 7.64], [6.11, 10.16, 9.0], [4.38, 6.06, 0.5], [2.91, 1.33, 0.75], [4.54, 8.62, 1.73], [2.46, 8.17, 3.43], [8.97, 6.72, 7.75], [2.35, 7.33, 0.9], [5.21, 3.89, 5.27], [3.64, 0.48, 3.06], [8.52, 1.37, 6.9], [0.43, 0.56, 1.28], [2.93, 7.47, 6.18], [3.53, 9.44, 9.74], [3.86, 1.56, 5.35], [1.13, 10.17, 3.53], [5.64, 6.14, 8.56], [6.11, 1.8, 6.45], [6.2, 3.87, 7.76], [6.2, 0.32, 2.67], [0.08, 2.77, 5.71]], "Si": [[3.11, 9.69, 5.11], [0.07, 2.39, 8.01], [2.34, 9.54, 1.54], [5.42, 7.99, 9.83], [7.25, 2.04, 8.66], [6.73, 9.97, 6.76], [5.58, 1.99, 4.03], [5.04, 0.37, 0.71], [9.26, 7.27, 5.58], [4.21, 2.84, 7.25], [1.63, 5.6, 6.45], [2.38, 9.24, 7.62], [7.07, 4.66, 2.92], [1.81, 1.84, 4.32], [9.43, 2.48, 1.37], [9.11, 8.82, 8.67], [4.03, 6.67, 2.71], [6.49, 8.5, 3.31], [8.46, 0.23, 2.29], [1.19, 4.38, 4.13], [5.25, 6.73, 6.32], [3.32, 3.58, 1.0], [7.8, 5.27, 8.83], [8.47, 7.66, 1.82], [2.13, 1.01, 8.96], [0.11, 6.13, 2.46], [10.04, 0.48, 5.43]], "Ta": [[6.23, 4.1, 0.33], [7.78, 3.3, 5.18], [3.04, 6.83, 8.76], [0.02, 6.74, 10.09]]}}, "density": {"method": "The volume that VASP's r²SCAN gave after the learned potential's quench.", "known_error": "Against 31 measured amorphous metals it was 3% high on average, and its root-mean-square error in a change was 9%.", "g_per_cm3": 8.24}, "resistivity": {"method": "Calculated by the Kubo–Greenwood formula, in r²SCAN without spin, by our plane-wave PAW DFT code, at 500 eV on a shifted 3×3×3 mesh. The formula's delta function is broadened to a half-width of 0.1 eV at 1/e of its height. The conductivity is averaged over the axes. The structure is VASP's relaxed one, with no thermal motion, so the temperature enters only by the Fermi function. Spin–orbit coupling, localisation beyond the cell, and a real sample's impurities, voids and surfaces are left out.", "known_error": "It narrowly missed our bar on 93 measured amorphous metals with under 40% of Mn, Fe and Co. It was about 10% low on average, and the root-mean-square error of the logarithm was 26% (32% among films), against 53% for one constant. By a split made afterwards, the 71 that are based on transition metals give 21% against 28%, with 83% of clearly different pairs in the right order, where our bar is 85%. All ten that measure over 300 µΩ cm came out at 0.4 to 0.7 of that. Only one of the 93 held nitrogen, and none was a boride or phosphide of an early transition metal.", "cautions": ["Some of these results are doubtful; see the notes after them."], "at_300_k_microohm_cm": 147.0, "at_other_broadenings_microohm_cm": {"0.05 eV": 158.0, "0.2 eV": 143.0, "0.4 eV": 152.0}, "notes_on_the_results": {"cautions": ["In this cell, the program found no broadening at which the conductivity is level at 300 K.", "Among the checked alloys that were calculated at 100 to 200 µΩ cm, one constant did as well as this method (22%), so a small difference from another such alloy may not be real."]}}, "density_of_states": {"method": "Our sums over the same levels, in r²SCAN without spin, by our plane-wave PAW DFT code, each broadened by exp(−x²/s²) with s = 0.15 eV, and counting both spins.", "known_error": "It wasn't checked against measurements. A measured Sommerfeld coefficient is larger than the bare one, by the electrons' coupling to vibrations and spins.", "at_the_fermi_level_per_ev_and_atom": 0.58}, "run_times": ["r²SCAN ground state and Kubo–Greenwood sums in our DFT code (98 atoms): 177 s on 16 vCPUs (AMD EPYC)."]}